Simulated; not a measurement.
{"formula": "Sr2Co(BO3)2", "space_group": "C2/m", "property": "dielectric response", "method": {"name": "PBEsol+U (U = 3.32 eV on Co) perturbation theory, at 0 K, in its magnetic order", "program": "dft", "known_error": "In our tests of PBEsol on magnetic insulators, nearly all with a U, the electronic permittivity was typically 17% above the measured one (17 crystals, whose mean errors ran from 5 to 40%), and the static one typically 15% off, mostly too high, and at worst by about 43% (19, many measured at room temperature)."}, "notes": ["The indices and the reflectance, at normal incidence, hold well below the gap and above the vibrations, and the polarisability is by Clausius and Mossotti's relation. A single permittivity is a mean over directions, and the single index and the reflectance follow from the mean electronic permittivity. The principal indices are listed lowest first, and the birefringence is their spread.", "Tensors have x along a and y in the plane of a and b.", "The listed frequencies are harmonic, at Γ and transverse, with each degenerate set given once. Stability away from Γ wasn't calculated.", "The static permittivity is for a cell that keeps its shape, so it leaves out any part from a piezoelectric strain.", "The remaining notes are on the crystal's structure and ground state.", "In our tests on oxides, the gap in r²SCAN with a U missed measured ones by 0.5 eV on average, and was about as often too wide as too narrow.", "r²SCAN+U can choose the wrong magnetic order, or give one to a crystal that really has none."], "structure": {"cell": {"a": 9.06, "b": 5.142, "c": 6.119, "beta": 118.12}, "sites": [["Sr", "4i", 0.2077, 0, 0.6862], ["Co", "2a", 0, 0, 0], ["B", "4i", 0.4407, 0, 0.2377], ["O", "4i", 0.2721, 0, 0.1599], ["O", "8j", 0.0285, 0.269, 0.2752]], "relaxed_in": "r²SCAN+U (U = 2.3 eV on Co)", "starting_structure": "a calculated one from the Open Quantum Materials Database"}, "values": {"static_permittivity": 11.3, "electronic_permittivity": 3.62, "ionic_permittivity": 7.66, "refractive_index": 1.9, "principal_refractive_indices": [1.827, 1.935, 1.942], "birefringence": 0.115, "reflectance_below_the_gap": 0.097, "electronic_polarisability_Å3_per_formula_unit": 13.7, "static_permittivity_tensor": [[12.3, -0.1, 0.1], [-0.1, 11.5, 0], [0.1, 0, 10.0]], "electronic_permittivity_tensor": [[3.75, 0.01, 0.02], [0.01, 3.75, -0.08], [0.02, -0.08, 3.36]], "born_charges_e": [{"site": "Sr", "mean": 2.57, "tensor": [[2.59, 0, 0], [0, 2.63, -0.01], [0, 0.02, 2.51]]}, {"site": "Co", "mean": 2.26, "tensor": [[2.3, -0.01, 0.08], [0, 2.42, 0.06], [0.06, -0.04, 2.07]]}, {"site": "B", "mean": 2.08, "tensor": [[2.81, 0.02, 0.03], [0.02, 2.68, -0.71], [0.03, -0.55, 0.75]]}, {"site": "O1", "mean": -1.95, "tensor": [[-2.48, 0.38, -0.03], [0.4, -1.92, 0.07], [-0.07, 0.06, -1.45]]}, {"site": "O2", "mean": -1.89, "tensor": [[-1.6, 0, 0], [-0.02, -2.66, 0.6], [0, 0.47, -1.42]]}, {"site": "O3", "mean": -1.94, "tensor": [[-2.47, -0.39, -0.03], [-0.4, -1.94, 0.03], [0, 0.03, -1.42]]}], "infrared_active_frequencies_cm-1": [151, 157, 169, 198, 219, 252, 258, 299, 331, 545, 590, 698, 916, 1195, 1240], "permittivity_that_each_adds": [1.21, 1.32, 0.3, 0.36, 1.92, 0.66, 0.56, 0.44, 0.28, 0.01, 0.02, 0.09, 0.0, 0.25, 0.24], "other_optical_frequencies_cm-1": [108, 121, 145, 162, 200, 214, 232, 256, 333, 547, 574, 739, 924, 1162, 1216], "highest_polar_longitudinal_frequency_cm-1": 1362}, "ground_state": {"method": "r²SCAN+U", "program": "dft", "energy_above_hull_meV_per_atom": 0, "magnetic_order": "antiferromagnetic"}, "notes_on_the_results": {"notes": ["Perturbation theory here doesn't take r²SCAN+U with spin, so the crystal was relaxed again in PBEsol+U, with a U of 3.32 eV on Co. These results are for that crystal, and the structure that is given is the one from which it began. The new cell is 1.7% smaller, with the space group P-1, and its gap on the k-mesh is 2.86 eV. Any axes, sites and symmetries in these results are that group's.", "Of the 7.66 that the ions add to the mean permittivity, 1.92 comes from the vibration at 219 cm⁻¹ (kinetic energy 60% O and 23% Sr), 1.32 from that at 157 cm⁻¹ (44% Sr, 28% Co and 24% O) and 1.21 from that at 151 cm⁻¹ (45% Sr, 27% O and 24% Co). The polar vibrations' mean frequency, weighted by what each adds and taken over inverse squares, is 199 cm⁻¹.", "The lowest optical vibration's kinetic energy is 63% Sr and 35% O, and the highest one's 74% B and 25% O."]}, "run_times": {"this_property": ["PBEsol+U single point, 3 runs (22 atoms, spin-polarised): from 5 s (48 k-points) to 51 s (160 k-points) on 16 vCPUs (AMD EPYC), summing to 91 s.", "PBEsol+U single point, 2 runs (22 atoms, 24 k-points, spin-polarised, light settings): 14 to 15 s each on 4 vCPUs (AMD EPYC).", "PBEsol+U search for the lowest filling of the orbitals, 2 runs (22 atoms, 12 k-points, spin-polarised, light settings): 17 s to 2.2 min each on 4 vCPUs (AMD EPYC).", "PBEsol+U relaxation (22 atoms, 48 k-points, spin-polarised, 10 steps): 76 s on 16 vCPUs (Intel Xeon).", "PBEsol+U single point with band energies, 2 runs (22 atoms, 160 k-points, spin-polarised): 28 s (bands at 144 k-points) and 36 s (bands at 15 k-points) on 16 vCPUs.", "PBEsol+U DFPT Γ-point phonons, permittivity and Born charges with their ground state (22 atoms, 64 k-points, 64-point k-mesh for the field's response in a reduced basis, spin-polarised): 45 min on 16 vCPUs (AMD EPYC).", "Together these used 13 vCPU-hours."]}}